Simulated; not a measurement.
{"formula": "Ti4TaRh5", "space_group": "P4/mmm", "property": "magnetic moments under pressure", "method": {"name": "r²SCAN, from cells of slightly less and more volume with the shape and atoms relaxed, at 0 K", "program": "dft", "known_error": "In our tests of r²SCAN on three strongly magnetic metals, the net moment's fall with pressure was within 12% of the measured one in two of them, but three times too small in YFe₂, and in 29 crystals whose d ln m/d ln V was 1 or more, another meta-GGA found no magnetic order in half, and typically differed by a factor of two in the rest."}, "notes": ["The values leave out spin–orbit coupling."], "caution": "The crystal's structure or ground state is in some doubt; see the notes after the results.", "structure": {"cell": {"a": 2.932, "c": 17.34}, "sites": [["Ti", "2g", 0, 0, 0.2044], ["Ti", "2g", 0, 0, 0.4009], ["Ta", "1a", 0, 0, 0], ["Rh", "1d", 0.5, 0.5, 0.5], ["Rh", "2h", 0.5, 0.5, 0.1122], ["Rh", "2h", 0.5, 0.5, 0.2976]], "relaxed_in": "r²SCAN", "starting_structure": "a calculated one from the Alexandria database"}, "values": {"log_moment_slope_with_log_volume": 3.66, "hydrostatic_bulk_modulus_GPa": 212}, "ground_state": {"method": "r²SCAN", "program": "dft", "energy_above_hull_meV_per_atom": 36, "magnetic_order": "antiferromagnetic", "kind_of_order_is_decided_in_this_method": false}, "notes_on_the_results": {"notes": ["With 2% less and more volume (steps of 0.02 in ln V), and the shape and atoms relaxed, in the same magnetic order, the pressure changes by +4.43 and −4.05 GPa, which is a bulk modulus of 212 GPa. Each 1% of volume changes a by 0.35% and c by 0.31%.", "The integral of the spin density's size, which is 0.11 μB per atom, changes by −7.75% when squeezed and by +6.90% when stretched, so d ln m/d ln V is 3.66.", "The remaining notes are on the crystal's structure and ground state.", "The magnetic order is undecided, since the lowest states are too close to rank with confidence. DFT often gives a metal weak moments that the real one lacks, so this one's may not be real."]}, "run_times": {"this_property": ["r²SCAN relaxation in a fixed cell, 5 runs (10 atoms, 576 k-points, spin-polarised): from 18 s (1 step) to 43 s (4 steps) on 16 vCPUs (AMD EPYC), summing to 2.5 min."]}}